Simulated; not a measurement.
{"material": "amorphous As₇S₆₉Se₂₄", "family": "selector and phase-change alloys", "design": {"base": "S", "second": "Se", "second_percent": 24, "third": "As", "third_percent": 7, "fourth": null, "fourth_percent": 0}, "nominal_atomic_percent": {"As": 7.0, "S": 69.0, "Se": 24.0}, "method": "One cell of this glass, which learned potentials quenched from the melt and DFT then relaxed. One cell's values scatter about the glass's. The melts were cooled under a load, which was chosen to bring six trial glasses near their measured densities. So fast a quench leaves more disorder than a real glass has, and the composition may really crystallise or unmix. VASP then calculated the cells in r²SCAN+rVV10 at one k-point, without spin. A learned potential proposes how the ions follow a strain or a field, and directions in which it slides are pinned. That can leave one cell's modulus a fifth too high. The moduli are Voigt's averages, an upper bound. Neighbours are counted within 0.4 Å of the sum of their covalent radii but not across four-membered rings, and their means are over the atoms. The mean bond length averages each kind of bond's median. The formation energy is from the elements' crystals and molecules, with no correction. The electrons' responses are plain r²SCAN's. The spectrum is of independent electrons on a finer mesh, with the empty bands raised by HSE06's shift. Tauc's line is fitted where α is 100,000 to 400,000 per cm. The index is at 1550 nm, from that spectrum alone. The index leaves out the defects' absorption, below the Tauc gap or under 0.25 eV in r²SCAN. A nearly gapless cell's index can be a fifth from the others'.", "check_against_measurements": {"summary": "Against measurements on chalcogenide films and glasses, this method's mean error, and its root-mean-square error in a change, were: density 3% low and 4% (32 cases, and 1 with no value); Young's modulus 14% low and 20% (32 cases); index 7% high and 11% (18 cases); dielectric constant κ 4% high and 24% (8 cases, and 2 with no value); Tauc gap 22% low and 29% (27 cases). Over amorphous materials of all sorts, they were 1% high and 2% for 50 bond lengths, and 1% high and 13% for 53 coordination numbers. Between like materials the Tauc gap did no better than predicting no change. There were too few cases to judge dielectric constant κ. No formation energy or thermal conductivity was compared.", "properties": {"density": {"bar": "met", "least_change_taken_as_resolved": "10%"}, "Young's modulus": {"bar": "missed, with an error in a change of 20%, against a bar of 13% and 44% for predicting no change", "least_change_taken_as_resolved": "22%"}, "refractive index": {"bar": "missed, with an error in a change of 11%, against a bar of 3.5% and 22% for predicting no change", "least_change_taken_as_resolved": "13%"}, "mean bond length": {"bar": "missed, with an error in a change of 2.7% among films, against a bar of 2% and 22% for predicting no change", "least_change_taken_as_resolved": "4%"}, "mean coordination number": {"bar": "missed, with an error in a change of 13% (15% among films), against a bar of 10% and 69% for predicting no change", "least_change_taken_as_resolved": "17%"}}, "failed": {"Tauc gap, between like materials": "an error in a change of 29%, against a bar of 9% and 24% for predicting no change"}}, "atoms_in_the_cell": {"As": 8, "S": 70, "Se": 24}, "density_g_per_cm3": 2.673, "youngs_modulus_gpa": 11.234, "mean_coordination": 2.078, "mean_bond_length_angstrom": 2.174, "formation_energy_ev_per_atom": 0.059, "static_dielectric_constant": 5.276, "refractive_index": 2.185, "tauc_gap_ev": 2.148, "bulk_modulus_gpa": 8.027, "shear_modulus_gpa": 4.434, "electronic_dielectric_constant": 4.809, "hse06_gap_between_levels_at_gamma_ev": 2.499, "failures": [], "structure_from_the_learned_potential": {"cubic_cell_side_angstrom": 14.316, "positions_angstrom": {"As": [[5.234, 0.372, 4.891], [2.124, 6.406, 14.183], [10.433, 0.2, 2.999], [7.768, 12.363, 2.716], [12.745, 12.639, 13.033], [5.476, 11.416, 0.09], [12.201, 14.279, 8.149], [1.534, 8.042, 2.961]], "S": [[10.093, 3.106, 13.788], [2.966, 9.385, 1.771], [11.353, 12.923, 11.251], [1.315, 7.178, 7.252], [14.274, 10.341, 8.197], [12.569, 4.17, 1.946], [7.262, 12.171, 4.952], [13.083, 1.964, 8.832], [11.367, 10.656, 1.079], [1.524, 4.579, 11.402], [3.199, 4.276, 8.336], [11.041, 9.009, 12.476], [10.474, 2.189, 4.082], [0.681, 6.237, 10.656], [12.12, 6.108, 13.427], [2.597, 13.503, 3.027], [6.925, 1.441, 6.033], [4.18, 5.713, 13.492], [12.866, 12.901, 9.832], [13.009, 8.781, 12.616], [14.173, 1.426, 11.992], [6.195, 7.124, 5.705], [5.627, 12.644, 2.01], [5.31, 10.149, 6.787], [4.611, 11.727, 8.017], [14.258, 13.938, 7.173], [10.349, 6.942, 13.11], [9.598, 3.518, 9.994], [6.07, 5.925, 4.085], [7.961, 8.643, 11.515], [7.934, 9.425, 1.653], [11.02, 12.489, 0.186], [5.517, 13.088, 12.81], [12.656, 6.018, 2.839], [8.804, 3.44, 0.957], [13.807, 13.822, 3.943], [11.78, 6.717, 9.829], [0.976, 10.855, 11.323], [12.215, 10.895, 2.913], [1.647, 4.556, 5.353], [14.125, 12.648, 5.611], [10.762, 6.834, 2.606], [12.85, 2.699, 6.935], [3.85, 8.322, 11.299], [6.077, 7.606, 8.929], [9.579, 5.732, 3.851], [11.676, 7.911, 8.133], [1.898, 9.98, 0.15], [5.477, 6.995, 2.43], [8.2, 0.276, 2.632], [4.153, 2.267, 4.027], [3.028, 8.131, 4.669], [2.652, 11.997, 11.458], [4.354, 6.972, 9.844], [4.113, 2.954, 9.548], [3.153, 12.574, 6.878], [1.876, 1.075, 11.99], [3.675, 0.208, 6.566], [6.132, 2.902, 9.137], [0.861, 11.653, 0.741], [1.729, 8.832, 6.093], [1.218, 0.567, 3.645], [9.555, 3.202, 7.996], [0.239, 5.902, 6.062], [9.593, 6.647, 5.679], [1.128, 9.589, 9.671], [10.618, 13.313, 4.957], [13.297, 5.408, 9.654], [5.565, 3.079, 2.867], [8.854, 10.166, 10.482]], "Se": [[7.374, 13.187, 11.658], [6.747, 1.018, 8.175], [5.419, 10.891, 4.764], [9.25, 1.269, 12.73], [5.499, 2.285, 0.712], [7.323, 7.329, 1.248], [10.552, 1.635, 10.838], [2.321, 13.321, 0.833], [13.176, 7.711, 0.313], [12.568, 2.72, 3.615], [13.211, 0.591, 13.778], [12.146, 9.974, 8.764], [2.107, 5.826, 2.192], [7.296, 11.583, 9.874], [11.287, 4.268, 7.1], [10.522, 11.194, 4.343], [7.82, 6.926, 10.105], [0.989, 4.374, 13.562], [7.771, 10.676, 14.143], [5.042, 7.683, 13.078], [1.945, 3.03, 6.87], [8.108, 8.276, 5.526], [6.832, 4.057, 0.036], [2.371, 13.932, 10.398]]}}, "structure_relaxed_by_dft": {"cubic_cell_side_angstrom": 14.332, "positions_angstrom": {"As": [[4.781, 0.215, 5.528], [2.165, 6.503, 14.215], [10.854, 0.094, 2.832], [8.054, 12.24, 2.483], [12.689, 12.761, 13.067], [5.659, 11.294, 14.21], [12.161, 0.1, 8.211], [1.697, 8.263, 2.953]], "S": [[9.708, 3.394, 13.602], [3.123, 9.412, 1.589], [11.282, 12.906, 11.27], [1.426, 7.169, 7.217], [14.306, 10.382, 8.23], [12.909, 4.098, 1.9], [7.497, 12.518, 4.698], [13.038, 2.114, 8.9], [11.473, 10.554, 1.066], [1.381, 4.768, 11.369], [3.403, 4.383, 8.254], [10.851, 9.033, 12.481], [10.723, 2.111, 3.876], [0.414, 6.31, 10.542], [12.116, 6.144, 13.28], [2.865, 13.556, 2.934], [6.631, 0.285, 6.946], [4.183, 5.714, 13.534], [12.781, 12.975, 9.838], [12.835, 8.975, 12.479], [13.891, 1.618, 12.113], [6.365, 7.313, 5.584], [5.919, 12.565, 1.754], [5.655, 10.379, 6.787], [4.676, 11.608, 8.222], [14.27, 14.056, 7.33], [10.318, 6.971, 13.037], [9.305, 3.565, 9.707], [6.019, 5.988, 4.061], [7.826, 8.425, 10.642], [8.072, 9.164, 1.475], [10.981, 12.344, 0.177], [5.94, 12.853, 12.534], [12.81, 5.985, 2.693], [8.887, 3.401, 1.077], [14.087, 13.844, 4.065], [11.564, 6.827, 9.771], [0.945, 11.038, 11.364], [12.397, 10.873, 2.862], [1.691, 4.494, 5.398], [14.285, 12.729, 5.79], [10.875, 6.63, 2.385], [12.786, 2.758, 6.97], [3.702, 8.458, 11.553], [5.071, 7.823, 8.613], [9.735, 5.683, 3.783], [11.644, 8.023, 8.092], [1.889, 10.062, 0.096], [5.456, 7.018, 2.408], [8.673, 0.078, 2.2], [4.61, 2.463, 5.042], [3.161, 8.355, 4.686], [2.585, 12.268, 11.439], [3.749, 7.142, 9.99], [4.018, 3.259, 9.801], [3.003, 12.269, 7.285], [1.583, 1.276, 12.148], [3.164, 14.327, 7.1], [5.968, 2.651, 9.516], [0.943, 11.761, 0.755], [1.801, 8.876, 6.125], [1.501, 0.531, 3.727], [9.363, 3.133, 7.734], [0.318, 5.888, 6.055], [9.779, 6.836, 5.479], [1.12, 9.728, 9.793], [10.842, 13.332, 4.845], [13.045, 5.467, 9.597], [6.298, 2.296, 3.896], [8.92, 9.907, 9.75]], "Se": [[7.989, 12.806, 11.731], [6.001, 0.495, 9.019], [5.623, 11.269, 4.825], [8.928, 1.504, 12.539], [5.733, 2.048, 1.744], [7.322, 7.11, 1.182], [10.369, 1.863, 10.777], [2.41, 13.418, 0.77], [13.2, 7.784, 0.044], [12.824, 2.737, 3.631], [12.919, 0.709, 13.881], [12.176, 10.071, 8.759], [2.088, 5.97, 2.225], [7.772, 11.774, 9.603], [11.133, 4.234, 6.985], [10.725, 11.194, 4.302], [7.084, 7.029, 9.101], [0.916, 4.544, 13.555], [7.86, 10.3, 13.929], [5.143, 7.648, 13.055], [1.957, 3.075, 7.042], [8.244, 8.388, 5.145], [6.7, 3.953, 0.842], [2.147, 14.234, 10.513]]}}, "run_times": ["melt and quench on a learned NEP in LAMMPS, and an anneal on PET-MAD-S 1.6, 6 runs (98 to 102 atoms): 838 to 1,431 s each on 4 vCPUs (AMD EPYC, Intel Xeon).", "r²SCAN+rVV10 relaxation in VASP, 6 runs (98 to 102 atoms): 552 to 5,567 s each on 16 vCPUs (AMD EPYC, Intel Xeon).", "r²SCAN response to a field in VASP, 3 runs (98 to 102 atoms): 1,099 to 1,894 s each on 16 vCPUs (AMD EPYC, Intel Xeon).", "r²SCAN+rVV10 force constants in VASP, 3 runs (98 to 102 atoms): 406 to 748 s each on 16 vCPUs (AMD EPYC, Intel Xeon).", "r²SCAN+rVV10 elastic constants in VASP, 5 runs (98 to 102 atoms): 676 to 1,121 s each on 16 vCPUs (AMD EPYC, Intel Xeon).", "HSE06 levels in VASP, 4 runs (98 to 102 atoms): 155 to 3,540 s each on 16 vCPUs (AMD EPYC, Intel Xeon).", "r²SCAN optical spectrum in VASP, 4 runs (98 to 102 atoms): 627 to 1,345 s each on 16 vCPUs (AMD EPYC).", "r²SCAN response to a field in VASP, with no result: 652 s on 16 vCPUs (Intel Xeon).", "r²SCAN+rVV10 elastic constants in VASP, with no result: 2,000 s on 16 vCPUs (Intel Xeon)."]}